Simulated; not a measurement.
{"formula": "NaBa4Ru3O12", "space_group": "P6_3mc", "property": "phonon spectrum", "method": {"name": "harmonic phonons by finite displacements in r²SCAN", "program": "The DFT code for the forces and phonopy 4.13 for the interpolation, with our own scripts for the force constants and sums", "known_error": "In our tests of r²SCAN on magnetic insulators, mostly with a U, the highest optical frequency at Γ, without any longitudinal shift, was typically 1% from the measured one and at worst 35% (17 crystals), and the entropy, which lacks the spins' part, up to 22% too low (4)."}, "notes": ["The force constants are from frozen waves at 4 distinct wavevectors, on a superlattice that is at least 11 Å across.", "The LO–TO splitting is from Born charges and ε∞ found by perturbation theory with PBEsol+U, on the crystal as relaxed in PBEsol+U, with a U of 3.5 eV on Ru, so the longitudinal modes and the highest frequency are less sure than the rest.", "The sums over the modes are given whether or not the crystal survives to each temperature, and leave out anharmonicity, thermal expansion and the spins' part.", "An instability between the calculated wavevectors could be missed, as could a weak one to a uniform strain.", "The Debye temperature is that of a Debye spectrum with the same mean frequency, and can lie far from the usual one, which rests on the sound waves.", "The dispersion's lines are in the reciprocal axes of the conventional cell, and run from Γ up to the wave that doubles the primitive cell. A point with * is interpolated, which is least sure for the lowest branches, and can make a real mode imaginary. At ζ = 0 the longitudinal modes have their shift for that direction. Only the lowest and the highest modes are listed, and … stands for the rest.", "The remaining notes are on the crystal's structure and ground state.", "r²SCAN can choose the wrong magnetic order, or give one to a crystal that really has none."], "caution": "The crystal's structure or ground state is in some doubt; see the notes after the results.", "values": {"has_imaginary_modes": false, "highest_frequency_cm-1": 781, "optical_frequencies_at_gamma_cm-1": [33, 33, 49, 49, 70, 70, 70, 71, 75, 83, 83, 84, 84, 86, 88, 92, 96, 100, 100, 102, 102, 103, 105, 108, 108, 112, 112, 115, 122, 122, 122, 124, 124, 126, 126, 128, 129, 129, 147, 167, 183, 185, 185, 188, 188, 217, 221, 224, 235, 238, 238, 244, 244, 264, 264, 275, 275, 280, 280, 282, 284, 284, 291, 294, 295, 314, 314, 318, 318, 331, 331, 334, 334, 345, 356, 356, 357, 357, 364, 368, 380, 385, 385, 385, 385, 389, 405, 415, 415, 415, 415, 507, 516, 516, 517, 517, 534, 559, 559, 559, 559, 598, 610, 652, 652, 653, 653, 657, 680, 680, 681, 681, 682, 748, 766, 780, 781], "frequencies_at_zone_boundary_cm-1": {"A": [21, 21, 21, 21, 44, 44, 60, 60, 60, 60, 79, 79, 84, 84, 84, 84, 92, 92, 94, 94, 98, 98, 100, 100, 100, 100, 110, 110, 110, 110, 124, 124, 124, 124, 128, 128, 128, 128, 135, 135, 139, 139, 174, 174, 186, 186, 186, 186, 219, 219, 230, 230, 241, 241, 241, 241, 269, 269, 269, 269, 282, 282, 282, 282, 291, 291, 295, 295, 316, 316, 316, 316, 333, 333, 333, 333, 356, 356, 356, 356, 363, 363, 381, 381, 385, 385, 385, 385, 405, 405, 415, 415, 415, 415, 516, 516, 516, 516, 533, 533, 559, 559, 559, 559, 610, 610, 652, 652, 652, 652, 681, 681, 681, 681, 682, 682, 766, 766, 781, 781], "M": [58, 59, 70, 71, 73, 74, 77, 79, 80, 80, 81, 86, 86, 88, 92, 92, 92, 93, 93, 98, 100, 103, 104, 112, 115, 116, 121, 122, 123, 125, 130, 132, 135, 143, 157, 157, 158, 158, 163, 168, 168, 174, 178, 187, 195, 201, 202, 208, 217, 218, 221, 225, 241, 242, 246, 254, 260, 260, 265, 269, 276, 277, 279, 281, 294, 294, 304, 307, 321, 322, 322, 323, 326, 333, 333, 336, 341, 347, 349, 350, 368, 371, 382, 382, 383, 384, 399, 402, 412, 413, 413, 413, 430, 431, 469, 473, 515, 515, 538, 539, 559, 559, 574, 574, 598, 599, 645, 646, 654, 656, 680, 680, 693, 697, 728, 732, 747, 749, 756, 757], "L": [58, 58, 71, 71, 74, 74, 78, 78, 80, 80, 83, 83, 87, 87, 92, 92, 92, 92, 94, 94, 102, 102, 110, 110, 114, 114, 121, 121, 128, 128, 129, 129, 137, 137, 157, 157, 157, 157, 167, 167, 171, 171, 182, 182, 199, 199, 205, 205, 219, 219, 221, 221, 242, 242, 250, 250, 261, 261, 267, 267, 278, 278, 279, 279, 294, 294, 305, 305, 321, 321, 323, 323, 331, 331, 333, 333, 344, 344, 350, 350, 369, 369, 382, 382, 384, 384, 400, 400, 412, 412, 413, 413, 430, 430, 471, 471, 515, 515, 539, 539, 559, 559, 574, 574, 599, 599, 646, 646, 655, 655, 680, 680, 695, 695, 730, 730, 749, 749, 756, 756]}, "dispersion_cm-1": {"(ζ, 0, 0)": {"ζ = 0": [0, 0, 0, 33, 33, 49, 49, 70, 70, 70, 71, 75, 83, 83, 84, 84, 86, 88, 92, 96, 100, 100, "…", 724, 748, 766, 780, 781], "ζ = 1/4*": [43, 48, 57, 57, 61, 64, 65, 77, 77, 78, 82, 84, 84, 85, 91, "…", 729, 746, 755, 771, 772], "ζ = 1/2": [58, 59, 70, 71, 73, 74, 77, 79, 80, 80, 81, 86, 86, 88, 92, 92, "…", 732, 747, 749, 756, 757]}, "(ζ, ζ, 0)": {"ζ = 0": [0, 0, 0, 33, 33, 49, 49, 70, 70, 70, 71, 75, 83, 83, 84, 84, 86, 88, 92, 96, 100, 100, "…", 724, 748, 766, 780, 781], "ζ = 1/3*": [59, 59, 70, 70, 74, 75, 79, 79, 81, 81, 84, 86, 86, 89, 91, 95, 95, 97, 100, 100, 102, 102, 103, "…", 696, 696, 739, 739, 744, 744, 749, 749], "ζ = 1/2": [58, 59, 70, 71, 73, 74, 77, 79, 80, 80, 81, 86, 86, 88, 92, 92, "…", 732, 747, 749, 756, 757]}, "(0, 0, ζ)": {"ζ = 0": [0, 0, 0, 33, 33, 49, 49, 70, 70, 70, 75, 79, 83, 83, 84, 84, 86, 90, 92, 98, 100, 100, 102, 102, "…", 682, 763, 766, 780, 781], "ζ = 1/4*": [11, 11, 23, 30, 30, 53, 53, 62, 67, 67, 77, 79, 84, 84, 84, 84, 89, 90, 93, 98, 100, 100, "…", 682, 764, 766, 780, 781], "ζ = 1/2": [21, 21, 21, 21, 44, 44, 60, 60, 60, 60, 79, 79, 84, 84, 84, 84, 92, 92, 94, 94, 98, 98, 100, 100, 100, 100, 110, 110, 110, 110, 123, 123, 123, 123, 128, 128, 128, 128, 135, 135, 139, 139, 174, 174, "…", 652, 652, 652, 652, 681, 681, 681, 681, 682, 682, 766, 766, 781, 781]}}, "density_of_states": {"bin_width_cm-1": 40, "percent_of_modes": [0, 7, 15, 10, 6, 5, 8, 6, 9, 6, 5, 1, 2, 3, 2, 1, 5, 2, 4, 1]}, "mean_frequency_cm-1": 306, "mean_frequency_by_element_cm-1": {"Na": 268, "Ba": 93, "Ru": 254, "O": 394}, "debye_temperature_of_the_mean_frequency_K": 588, "widest_gap_cm-1": 30, "branch_groups": [{"branches": 94, "range_cm-1": [0, 431], "kinetic_energy_percent": {"O": 52, "Ba": 25, "Ru": 16}}, {"branches": 4, "range_cm-1": [461, 520], "kinetic_energy_percent": {"O": 83, "Ru": 17}}, {"branches": 2, "range_cm-1": [530, 539], "kinetic_energy_percent": {"O": 87, "Ru": 13}}, {"branches": 6, "range_cm-1": [552, 611], "kinetic_energy_percent": {"O": 93}}, {"branches": 14, "range_cm-1": [641, 781], "kinetic_energy_percent": {"O": 91}}], "zero_point_energy_meV_per_atom": 57.0, "vibrational_free_energy_meV_per_atom": {"50 K": 57, "100 K": 54, "200 K": 41, "298 K": 21, "600 K": -81, "1000 K": -273}, "vibrational_entropy_J_per_K_mol_atoms": {"50 K": 2.3, "100 K": 7.3, "200 K": 16.7, "298 K": 24.1, "600 K": 39.6, "1000 K": 51.8}, "isochoric_heat_capacity_J_per_K_mol_atoms": {"50 K": 4.7, "100 K": 10.2, "200 K": 16.9, "298 K": 20.2, "600 K": 23.5, "1000 K": 24.4}, "isochoric_specific_heat_at_298_K_J_per_g_K": 0.378, "mean_on_site_force_constant_N_per_m": {"Na": 101, "Ba": 81, "Ru": 556, "O": 180}, "rms_displacement_along_one_axis_at_298_K_Å": {"Na": 0.081, "Ba": 0.09, "Ru": 0.062, "O": 0.096}, "rms_displacement_along_one_axis_at_0_K_Å": {"Na": 0.054, "Ba": 0.038, "Ru": 0.031, "O": 0.061}, "rms_displacement_by_axis_at_298_K_Å": {"Na": {"c": 0.081, "perpendicular to c": 0.082}, "Ba": {"c": 0.098, "perpendicular to c": 0.086}, "Ru": {"c": 0.061, "perpendicular to c": 0.062}, "O": {"c": 0.095, "perpendicular to c": 0.096}}}, "structure": {"cell": {"a": 5.802, "c": 19.269}, "sites": [["Na", "2b", "1/3", "2/3", -0.0012], ["Ba", "2a", 0, 0, 0.0562], ["Ba", "2b", "1/3", "2/3", 0.1851], ["Ba", "2b", "1/3", "2/3", 0.4371], ["Ba", "2b", "1/3", "2/3", 0.8118], ["Ru", "2a", 0, 0, 0.2372], ["Ru", "2a", 0, 0, 0.3766], ["Ru", "2b", "1/3", "2/3", 0.6211], ["O", "6c", 0.1501, 0.8499, 0.3031], ["O", "6c", 0.1568, 0.8432, 0.9279], ["O", "6c", 0.1646, 0.8354, 0.6834], ["O", "6c", 0.4868, 0.5132, 0.5675]], "relaxed_in": "r²SCAN", "starting_structure": "a measured one from the Crystallography Open Database"}, "ground_state": {"method": "r²SCAN", "program": "dft", "energy_above_hull_meV_per_atom": 0, "magnetic_order": "antiferromagnetic"}, "notes_on_the_results": {"notes": ["The optical frequencies at Γ are without the shift of the longitudinal modes, which takes none above the highest.", "The zone's boundary is listed only where a wave doubles the cell. The softest mode there has 52% of its kinetic energy on Ba, 27% on Ru and 19% on O, and moves the atoms mostly perpendicular to c. O moves furthest.", "The forces are those of its calculated antiferromagnetic order at 0 K.", "The remaining notes are on the crystal's structure and ground state.", "Without a U, the gap in r²SCAN of a compound with moments on an open d shell can be several times too narrow.", "The ground state leaves out spin–orbit coupling, which is strong on Ru, and can change or remove the moments, and with them the order and any gap."]}, "run_times": {"this_property": ["r²SCAN single point, 121 runs (spin-polarised): from 41 s (40 atoms, 72 k-points) to 3.9 min (80 atoms, 36 k-points) on 16 vCPUs (AMD EPYC), summing to 5.1 h.", "PBEsol+U single point (40 atoms, 32 k-points, spin-polarised): 48 s on 4 vCPUs (AMD EPYC).", "PBEsol+U single point (40 atoms, 98 k-points, spin-polarised): 32 s on 16 vCPUs (AMD EPYC).", "PBEsol+U relaxation (40 atoms, 32 k-points, spin-polarised, 6 steps): 30 s on 16 vCPUs (AMD EPYC).", "PBEsol+U single point with band energies, 3 runs (40 atoms, 98 k-points, spin-polarised): from 72 s (bands at 30 k-points) to 99 s (bands at 53 k-points) on 16 vCPUs (AMD EPYC), summing to 4.1 min.", "PBEsol+U DFPT permittivity and Born charges with their ground state (40 atoms, 72 k-points, further k-points of its own for the field's response, spin-polarised): 3.3 min on 16 vCPUs (AMD EPYC).", "phonopy, phonon spectrum and thermal properties from given force constants (40 atoms): 8 s on 4 vCPUs (AMD EPYC).", "phonopy, phonon density of states from given force constants (40 atoms): 4 s on 4 vCPUs (AMD EPYC).", "phonopy, phonon dispersion from given force constants (40 atoms): 3 s on 4 vCPUs (AMD EPYC).", "Together these used 84 vCPU-hours."]}}